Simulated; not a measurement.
{"formula": "NaLi6BiO6", "space_group": "R-3m", "property": "effective masses", "method": {"name": "r²SCAN without spin–orbit coupling or phonons, as the bare bands' conductivity masses, averaged over each edge's carriers at 300 K", "program": "The DFT code and BoltzTraP2 26.3.1", "known_error": "In our tests against HSE06 with spin–orbit coupling, r²SCAN's mean masses were 8% off for the electrons of 12 semiconductors and 13% off for the holes of nine, which were mostly too light."}, "notes": ["A carrier's mass is the harmonic mean over directions.", "The distance to the next band is the least at one k-point, among the states within 0.1 eV of the edge.", "Coordinates of k are in the reciprocal axes of the conventional cell.", "The remaining notes are on the crystal's structure and ground state.", "The gap in r²SCAN is typically 20 to 30% too narrow, by our tests."], "caution": "Some of these results are doubtful; see the notes after them.", "values": {"electron_mass_mₑ": 0.53, "electron_masses_by_direction_mₑ": {"in the ab plane": 0.5, "along c": 0.59}, "electron_density_of_states_mass_mₑ": 0.52, "effective_density_of_conduction_states_at_300_K_per_cm3": 9.3e+18, "conduction_bottom_at": "Γ", "distance_to_the_next_conduction_band_eV": 3.53, "hole_mass_mₑ": 1.6, "hole_masses_by_direction_mₑ": {"in the ab plane": 1.9, "along c": 1.3}, "hole_density_of_states_mass_mₑ": 5.8, "effective_density_of_valence_states_at_300_K_per_cm3": 3.5e+20, "valence_top_at": "Γ", "distance_to_the_next_valence_band_eV": 0.02}, "structure": {"cell": {"a": 8.342, "c": 7.241}, "sites": [["Na", "3a", 0, 0, 0], ["Li", "18g", 0.3456, 0, 0.5], ["Bi", "3b", 0, 0, 0.5], ["O", "18h", 0.1238, 0.8762, 0.6569]], "relaxed_in": "r²SCAN", "starting_structure": "a calculated one, made by putting other elements into a structure from the Materials Project or the Crystallography Open Database and relaxing it with the learned potential PET-OMat"}, "ground_state": {"method": "r²SCAN", "program": "dft", "energy_above_hull_meV_per_atom": 0, "magnetic_order": "none"}, "notes_on_the_results": {"notes": ["HSE06 puts the valence top at zone-boundary point k = (0.5, 0.5, 0), so the holes' masses may differ from these."]}, "run_times": {"this_property": ["r²SCAN single point with band energies, 2 runs (14 atoms, 80 k-points): 7 s (bands at 6 k-points) and 11 s (bands at 52 k-points) on 4 vCPUs (Intel Xeon).", "r²SCAN single point with band energies, 4 runs (14 atoms, 80 k-points): from 6 s (bands at 254 k-points) to 14 s (bands at 276 k-points) on 16 vCPUs (AMD EPYC), summing to 33 s.", "BoltzTraP2, band interpolation and Boltzmann transport (14 atoms, 5 bands, 556 irreducible k-points): 22 s on 4 vCPUs (AMD EPYC).", "Together these used 11 vCPU-minutes."]}}